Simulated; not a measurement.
{"formula": "Pd(IO3)2", "space_group": "Pbca", "property": "point defect", "of": {"defect": "C on O's site", "site": ["O", "8c", 0.1178, 0.6764, 0.6054]}, "method": {"name": "HSE06 supercell at one k-point, with the atoms held where r²SCAN+rVV10 left them after a search in PBEsol, and corrected for its size", "program": "VASP 6.6.1, with our DFT code for the band gap and the permittivities, and pydefect 0.10.1 for the correction"}, "notes": ["Charges from +2 to −2 were calculated, in a supercell of 144 atoms whose images lie 11.9 Å apart. There, at one mean-value k-point, away from Γ, VASP relaxed 18 defect structures with PBEsol, and then, with r²SCAN+rVV10, the best at each charge that the defect held. A relaxation stops, often at its first step in the second functional, once it is predicted to gain under 4 meV more in the first or 8 meV in the second, and that gain is counted. One that runs out of steps may have up to 50 meV left. The size correction (after Kumagai and Oba) uses a static permittivity of 8.5 to 9.7 by axis. Of three sites it is on the one that is lowest at a charge of −2, by 0.19 and 1.04 eV in PBEsol. Its other charges were started only there, and on another site its levels may differ.", "Only the nearest neighbours are listed, so longer bonds may be left out.", "In such a compound of Pd, HSE06's gap may be too wide as well as too narrow, and the levels' depths err with it.", "The remaining notes are on the crystal's structure and ground state.", "In our tests on compounds of Rh, Ir, Pd, Pt or Au with oxygen or a halogen, the gap in r²SCAN+rVV10 was typically 30 to 50% narrower than HSE06's, which may itself be too wide."], "caution": "Some of these results are doubtful; see the notes after them.", "values": {"host_band_gap_eV": 2.85, "stable_charges": null, "transition_levels": [{"charges": "0/-1", "above_valence_band_eV": null, "below_conduction_band_eV": null}]}, "structure": {"cell": {"a": 5.858, "b": 5.947, "c": 14.876}, "sites": [["Pd", "4a", 0, 0, 0], ["I", "8c", 0.0355, 0.076, 0.3482], ["O", "8c", 0.1178, 0.6764, 0.6054], ["O", "8c", 0.1849, -0.0138, 0.4495], ["O", "8c", 0.2429, 0.7216, 0.2853]], "relaxed_in": "r²SCAN+rVV10", "starting_structure": "a measured one from the Crystallography Open Database"}, "ground_state": {"method": "r²SCAN+rVV10", "program": "our DFT code", "energy_above_hull_meV_per_atom": 7, "magnetic_order": "none"}, "notes_on_the_results": {"notes": ["VASP then ran HSE06 on two of the defect's structures and on the perfect cell, with the atoms held. Those are the states that were stable in r²SCAN or might become so, and the hybrid hasn't tested any other charge. The valence-band top is the perfect cell's highest level, moved by r²SCAN's step from its k-point to the true top, and the gap of 2.9 eV is HSE06's by our DFT code. These values leave out spin–orbit coupling, which narrows the ground state's gap by 0.04 eV.", "The study in r²SCAN has these doubts. At a charge of −1, but for the move of the conduction-band bottom to HSE06's, electrons are bound hardly more deeply than in the perfect crystal, if at all, and may lie on the host. So that charge isn't counted. Whether a charge more negative than 0 is stable isn't known, since that turns on an energy that this method can't give. The hybrid ran only on its structures, so a level beside a charge of −1 isn't settled here either.", "As the Fermi level rises through the gap, the defect's charge seems to go from 0 to −1. (0/−1) isn't settled, and came out 1.86 eV above the valence-band top and 0.99 eV below the conduction-band bottom. No positive state was found to be stable in the gap.", "Counting from the valence-band top, the study from r²SCAN+rVV10's energies, in the same gap, has (0/−1) at 1.90 eV. Not all of that study's levels are settled.", "At a charge of −1, with one unpaired electron and 70% of the atoms' spin on one Pd, it has 1 O at 1.18 Å and 1 Pd at 1.83 Å, where O had 1 I at 1.86 Å and 1 Pd at 2.01 Å (of which 1 I is now 2.71 Å away), and lies 0.7 Å off the site, and one O atom has moved 2.3 Å towards the defect's site. At a charge of 0, it has 1 O at 1.19 Å and 1 Pd at 1.86 Å, where O had 1 I at 1.86 Å and 1 Pd at 2.01 Å (of which 1 I is now 2.40 Å away), and lies 0.6 Å off the site, and one O atom has moved 2.1 Å towards the defect's site.", "At a charge of 0, HSE06 leaves a force of 1.7 eV/Å, net of any in the perfect cell, on an atom, so that state might gain up to some tenths of an eV by relaxing."], "on_the_method": {"known_error": "Only two deep acceptors' levels were checked, which were 0.06 and 0.13 eV deeper than measured."}}, "run_times": {"this_property": ["Our DFT code, r²SCAN single point (36 atoms, 18 k-points): 19 s on 4 vCPUs (AMD EPYC).", "Our DFT code, r²SCAN single point (36 atoms, 80 k-points): 33 s on 16 vCPUs (Intel Xeon).", "Our DFT code, r²SCAN single point with band energies, 3 runs (36 atoms, 18 k-points): from 10 s (bands at 10 k-points) to 27 s (bands at 50 k-points) on 16 vCPUs, summing to 51 s.", "Our DFT code, HSE06 single point with band energies (36 atoms, 36 k-points, bands at 4 k-points): 7.5 min on 32 vCPUs (Intel Xeon).", "Our DFT code, r²SCAN single point with band energies (36 atoms, 36 k-points, bands at 4 k-points): 29 s on 16 vCPUs (Intel Xeon).", "Our DFT code, r²SCAN DFPT Γ-point phonons, permittivity and Born charges with their ground state (36 atoms, 32 k-points, further k-points of its own for the field's response): 3.0 min on 16 vCPUs (AMD EPYC).", "pydefect, finite-size charge corrections, 20 runs: 2 to 3 s each on 4 vCPUs, summing to 46 s.", "Its runs, timed or not, include those on the perfect crystal, and the semilocal search for the defect's structures."]}}